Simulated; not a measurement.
{"formula": "Ba6Ge2N", "space_group": "P2_1/c", "property": "electric field gradients and quadrupole couplings", "method": {"name": "r²SCAN", "program": "dft", "known_error": "In our tests on 74 crystals, none a known magnet or with a U, 83 quadrupole couplings lay typically 10% from the measured ones, but small ones can be far off, and in four salts with nearly degenerate d orbitals Fe's Mössbauer splittings were mostly 1.6 to 3 times too large."}, "notes": ["The gradients are for atoms at rest. Vzz is the tensor's principal value of largest size. A coupling is the size of eQVzz/h, for the isotope's tabulated quadrupole moment Q (Stone, IAEA, INDC(NDS)-0833, 2021). A site's number counts its element's sites in the structure's order.", "The gradients are those of the magnetic state, whose order, uneven filling of the orbitals or slight distortion can give a site a gradient or an asymmetry that the structure's symmetry forbids. Where it makes a site's atoms differ, the largest is given. An NQR line leaves out the hyperfine field of that order, which would split it.", "The remaining notes are on the crystal's structure and ground state.", "r²SCAN can choose the wrong magnetic order, or give one to a crystal that really has none."], "caution": "Some of these results are doubtful; see the notes after them.", "structure": {"cell": {"a": 7.669, "b": 8.044, "c": 13.432, "beta": 124.77}, "sites": [["Ba", "4e", 0.1335, 0.2107, 0.451], ["Ba", "4e", 0.2355, 0.6828, 0.4485], ["Ba", "4e", 0.3304, 0.0269, 0.2363], ["Ge", "4e", 0.2282, 0.0635, 0.748], ["N", "2a", 0, 0, 0]], "relaxed_in": "r²SCAN", "starting_structure": "a calculated one from the Alexandria database"}, "values": {"sites": {"Ba1": {"Vzz_1e21_V_per_m2": 11.3, "asymmetry": 0.7, "isotope": "137Ba", "quadrupole_coupling_size_MHz": 64.3, "highest_NQR_line_MHz": 34.7}, "Ba2": {"Vzz_1e21_V_per_m2": 7.63, "asymmetry": 0.72, "isotope": "137Ba", "quadrupole_coupling_size_MHz": 43.6, "highest_NQR_line_MHz": 23.6}, "Ba3": {"Vzz_1e21_V_per_m2": 10.0, "asymmetry": 0.81, "isotope": "137Ba", "quadrupole_coupling_size_MHz": 57.1, "highest_NQR_line_MHz": 31.5}, "Ge": {"Vzz_1e21_V_per_m2": 3.08, "asymmetry": 0.7, "isotope": "73Ge", "quadrupole_coupling_size_MHz": 14.6, "highest_NQR_line_MHz": 2.33}, "N": {"Vzz_1e21_V_per_m2": -0.49, "asymmetry": 0.88, "Vzz_axis": "at 43° to its shortest bond (to Ba)", "isotope": "14N", "quadrupole_coupling_size_MHz": 0.243, "highest_NQR_line_MHz": 0.235}}}, "ground_state": {"method": "r²SCAN", "program": "dft", "energy_above_hull_meV_per_atom": 0, "magnetic_order": "ferromagnetic", "kind_of_order_is_decided_in_this_method": false}, "notes_on_the_results": {"notes": ["By Löwdin's projections, N's p orbital along the axis of Vzz holds 1.39 electrons, and the two across it 1.38 each on average. These counts move charge from anions to cations, so they compare only between sites with like neighbours, and to about 0.03 electron. In our tests an imbalance of under 0.2 electron followed the gradient poorly.", "Where the asymmetry is near 1, Vzz's sign and axis say little.", "The remaining notes are on the crystal's structure and ground state.", "The magnetic order is undecided, since a rougher run with opposed spins, which are slight within the atomic spheres, ended near or below parallel spins and wasn't followed up.", "In r²SCAN, a gap as narrow as this crystal's is often half the real one, or less."]}, "run_times": {"this_property": ["r²SCAN single point with electric field gradients (18 atoms, 60 k-points, spin-polarised): 36 s on 16 vCPUs (AMD EPYC).", "r²SCAN single point (18 atoms, 60 k-points, spin-polarised): 55 s on 16 vCPUs (AMD EPYC).", "Together these used 24 vCPU-minutes."]}}